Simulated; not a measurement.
{"material": "amorphous SiO₂/largely crystalline HfO₂ with an oxide layer of 75% Ge and 25% Pr", "family": "dipole layers between amorphous silica and largely crystalline hafnia", "design": {"dopant": "Ge", "codopant": "Pr", "share": 25}, "added_cations_1e14_per_cm2": {"Ge": 5.44, "Pr": 1.81}, "method": "Learned potentials made this structure. NEP89 quenched the two films, and PET-MAD relaxed them, and then, with every mass set to 25 u, melted the middle of the stack at 5000 K, held it at 3200 K for 4.5 ps, cooled it to 1400 K in 9 ps and then to 100 K, and relaxed it. r²SCAN in our DFT code at 500 eV (PAW, Γ point, dipole correction) then relaxed it for up to 12 steps, towards 0.12 eV/Å. Atoms tagged 0 stayed where the potentials put them, and those tagged 2 moved as one body. The undoped stacks' and crystalline oxides' values were calculated beforehand in our DFT code, with the same PAW files. A threshold shift is the vacuum step of a blank, which is the same stack with a layer of HfO₂, less this stack's. The learned potential is poor for open 4f shells, so it melted La in place of Pr, and only the DFT relaxation tells the two apart. There Pr is trivalent, with its 4f electrons held in the core, so their levels are left out of the gap.", "check_against_measurements": "This method missed its check: for six elements, differences between mean shifts were 0.32 V off, where 0.25 was allowed and predicting no change gives 0.44. That supports a large change's direction, and not its size. The other quantities are unchecked. No measured shift was compared for Ge. No measured shift was compared for Pr.", "limits": "There is no silicon channel, gate metal or fixed charge, and the layer was put at the interface by hand. The potentials have no explicit long-range electrostatics. PET-MAD's energies favour large dipoles more than r²SCAN's do, so it probably exaggerates differences between layers. The slab's free faces can set its gap. The melt's height is fixed by an assumed volume for each oxide, which the added thickness mostly repeats.", "note": "This is one small glass. Its step scatters from glass to glass by 0.6 to 1.2 V, depending on the layer, so only the mean of many is a prediction. A state's shares are as our DFT code divides it among the atoms, and another division would give other shares.", "caution": "Some of these results are doubtful; see the notes after them.", "zero_of_the_shifts": "The blank only adds HfO₂ to HfO₂, which should shift nothing, yet its vacuum step lies 0.26 ± 0.05 V from that of the stack with no layer, for an unknown cause. So the zero of these shifts is unsure by about that much, and those from the blank were mostly more negative than the measured ones. This layer's mean shift is negative from the blank and positive from the stack with no layer, so the calculation doesn't show which way it moves a threshold.", "threshold_shift_of_all_cells_V": {"mean": -0.194, "standard_error": 0.071, "cells": 126, "mean_from_the_stack_with_no_layer": 0.079}, "r2SCAN": {"vacuum_step_hafnia_less_silica_eV": -0.49, "slab_gap_eV": 3.716, "highest_filled_state_shares": {"O": 0.95, "Si": 0.0, "Hf": 0.03, "Ge": 0.02, "Pr": 0.0}, "lowest_empty_state_shares": {"O": 0.61, "Si": 0.19, "Hf": 0.07, "Ge": 0.05, "Pr": 0.08}, "threshold_shift_V": -1.372, "largest_force_left_eV_per_angstrom": 0.323, "dopants": {"Ge": {"effective_coordination_number": 4.49, "oxygen_bond_angstrom": 1.801, "share_of_its_oxygens_on_Si": 0.12, "share_of_its_oxygens_on_Hf": 0.79}, "Pr": {"effective_coordination_number": 3.94, "oxygen_bond_angstrom": 2.314, "share_of_its_oxygens_on_Si": 0.12, "share_of_its_oxygens_on_Hf": 0.62}}, "Si_O_Si_bridges": 46, "oxygens_on_one_Si": 5, "O_O_bonds": 0}, "structure_from_the_learned_potentials": {"cell_angstrom": [10.5, 10.5, 29.0], "elements": "O O O O Si O Si O O O O O Si O O Si Si Si O Si Si O O O Si O Si O O Si O O O Si O O O O O Si Si O O Si O O O O O Si Si O O O O O O Si Si O Si O O O Si Si O O Si O O Si O Hf Hf O O O O O O O O O O O O Hf O O Hf Hf O O O Hf Hf O O Hf O Hf Hf O Hf Hf Hf Hf O O Hf O Hf O O O O O O O O O O Hf O O O O Hf Hf Hf Hf O O O O Hf O Hf O O Hf O O O O O O O Ge Pr O O Ge Ge O Ge O O Ge Pr O Ge O O O O", "tags": "01001111001000010100011011110001001000001110110010001011111100011010110121211222221112211222122211121112112111222212111121112122211212222221211111111111111111111111111", "positions_angstrom": [[7.958, 3.794, 7.551], [6.314, 8.676, 9.879], [5.118, 6.359, 5.251], [9.864, 5.05, 6.0], [3.025, 9.536, 9.591], [0.886, 2.683, 9.72], [3.274, 3.974, 11.029], [6.119, 10.118, 12.006], [9.252, 0.925, 7.702], [0.346, 1.408, 5.569], [4.82, 3.936, 11.524], [6.62, 9.999, 7.565], [1.799, 3.466, 8.513], [5.679, 4.941, 7.34], [5.818, 0.955, 5.392], [10.291, 7.635, 12.075], [1.825, 1.175, 6.247], [5.493, 8.744, 11.264], [1.164, 7.209, 6.458], [4.845, 2.131, 5.943], [5.746, 4.946, 5.707], [6.502, 3.59, 9.609], [9.492, 9.988, 14.833], [1.703, 10.051, 6.252], [0.923, 1.206, 10.446], [1.598, 9.078, 16.37], [7.522, 6.531, 11.564], [7.193, 4.955, 11.807], [5.318, 7.782, 7.581], [0.31, 5.913, 7.032], [3.46, 8.271, 5.906], [2.551, 2.828, 11.89], [8.858, 8.914, 8.731], [5.643, 9.071, 8.514], [3.871, 8.744, 10.893], [2.117, 8.838, 8.331], [7.311, 4.863, 5.242], [4.976, 3.59, 5.191], [1.847, 2.175, 7.535], [2.095, 8.552, 6.733], [9.264, 7.444, 9.298], [10.43, 9.17, 12.502], [7.839, 0.531, 10.073], [9.296, 1.217, 6.073], [8.772, 7.092, 12.47], [3.135, 3.835, 9.388], [4.357, 10.012, 8.832], [9.771, 6.56, 8.057], [7.992, 6.698, 10.013], [6.4, 3.652, 8.024], [5.002, 7.804, 5.981], [8.697, 2.614, 5.497], [10.409, 7.532, 10.453], [8.28, 0.032, 5.523], [10.374, 0.17, 9.808], [8.491, 0.421, 12.755], [2.68, 5.423, 11.45], [9.005, 0.011, 9.017], [7.356, 0.722, 11.607], [0.998, 6.881, 12.794], [6.719, 10.214, 5.928], [3.318, 1.574, 5.669], [5.481, 2.404, 7.453], [0.446, 1.191, 12.024], [10.126, 0.1, 13.178], [8.514, 4.124, 6.054], [2.302, 0.314, 10.246], [6.064, 8.851, 5.303], [6.365, 3.685, 11.197], [7.155, 9.239, 18.634], [1.253, 4.799, 7.764], [2.348, 5.986, 12.941], [6.276, 2.416, 21.986], [3.709, 9.38, 19.684], [7.741, 2.414, 23.378], [9.894, 2.295, 18.399], [10.088, 3.462, 12.844], [1.023, 5.917, 21.989], [1.024, 9.421, 21.985], [1.026, 2.42, 21.995], [8.999, 9.43, 21.788], [3.787, 7.67, 23.744], [0.868, 0.673, 14.215], [7.359, 6.119, 18.074], [3.651, 6.779, 13.511], [6.593, 4.162, 23.808], [3.75, 9.431, 21.789], [8.853, 9.606, 19.62], [6.428, 0.478, 16.193], [3.786, 4.168, 23.755], [5.163, 7.665, 22.279], [7.746, 5.914, 23.377], [2.448, 7.805, 19.706], [1.348, 7.669, 23.797], [9.002, 2.418, 21.796], [5.157, 0.667, 22.278], [1.079, 5.305, 15.983], [5.095, 4.97, 15.308], [6.804, 2.24, 11.844], [10.407, 0.67, 22.28], [1.583, 6.008, 18.365], [6.135, 0.639, 18.176], [1.005, 8.127, 18.224], [6.599, 7.665, 23.804], [3.407, 6.048, 19.611], [1.378, 2.682, 13.507], [7.746, 9.418, 23.374], [6.353, 4.466, 18.662], [4.779, 0.776, 20.012], [4.798, 5.998, 18.145], [2.496, 5.917, 23.374], [6.273, 9.416, 21.989], [2.494, 2.418, 23.383], [9.033, 4.169, 23.752], [6.302, 2.791, 17.643], [1.342, 0.667, 23.807], [1.939, 4.781, 13.97], [10.202, 0.605, 20.222], [7.75, 1.042, 19.49], [2.131, 3.827, 17.043], [9.033, 0.666, 23.753], [10.104, 8.042, 19.725], [1.908, 10.053, 18.945], [5.965, 7.724, 17.729], [6.59, 0.667, 23.803], [10.037, 9.99, 17.877], [3.784, 0.67, 23.751], [1.345, 4.171, 23.809], [10.411, 7.67, 22.276], [3.601, 2.551, 19.705], [8.801, 6.281, 16.624], [10.41, 4.166, 22.283], [4.78, 9.477, 17.998], [9.0, 5.92, 21.792], [9.038, 7.671, 23.745], [3.753, 5.915, 21.792], [2.495, 9.422, 23.373], [3.751, 2.422, 21.797], [5.158, 4.163, 22.283], [1.734, 2.143, 19.187], [6.274, 5.913, 21.992], [0.804, 4.068, 18.754], [4.952, 7.716, 20.084], [0.331, 3.329, 15.263], [7.801, 3.32, 14.778], [4.947, 4.112, 20.071], [3.939, 1.872, 17.665], [6.199, 7.458, 12.024], [9.967, 4.794, 17.378], [0.612, 0.848, 18.63], [7.119, 9.387, 14.789], [10.473, 7.199, 16.698], [2.66, 6.472, 16.0], [0.499, 10.242, 15.818], [8.849, 2.516, 19.876], [7.648, 7.939, 16.335], [4.189, 6.455, 15.197], [9.54, 5.577, 14.858], [2.5, 4.277, 19.965], [9.364, 3.868, 14.366], [5.697, 2.84, 15.312], [1.15, 1.172, 16.813], [2.598, 2.208, 16.553], [5.195, 7.782, 15.792], [10.13, 3.928, 20.286], [7.664, 3.788, 19.86], [3.078, 2.227, 14.889]]}, "structure_after_r2SCAN": {"cell_angstrom": [10.5, 10.5, 29.0], "elements": "O O O O Si O Si O O O O O Si O O Si Si Si O Si Si O O O Si O Si O O Si O O O Si O O O O O Si Si O O Si O O O O O Si Si O O O O O O Si Si O Si O O O Si Si O O Si O O Si O Hf Hf O O O O O O O O O O O O Hf O O Hf Hf O O O Hf Hf O O Hf O Hf Hf O Hf Hf Hf Hf O O Hf O Hf O O O O O O O O O O Hf O O O O Hf Hf Hf Hf O O O O Hf O Hf O O Hf O O O O O O O Ge Pr O O Ge Ge O Ge O O Ge Pr O Ge O O O O", "tags": "01001111001000010100011011110001001000001110110010001011111100011010110121211222221112211222122211121112112111222212111121112122211212222221211111111111111111111111111", "positions_angstrom": [[7.958, 3.794, 7.551], [6.291, 8.648, 9.876], [5.118, 6.359, 5.251], [9.864, 5.05, 6.0], [3.006, 9.551, 9.585], [0.845, 2.701, 9.673], [3.161, 4.029, 11.028], [5.982, 10.177, 11.911], [9.252, 0.925, 7.702], [0.346, 1.408, 5.569], [4.706, 4.024, 11.544], [6.62, 9.999, 7.565], [1.799, 3.466, 8.513], [5.679, 4.941, 7.34], [5.818, 0.955, 5.392], [10.266, 7.763, 12.032], [1.825, 1.175, 6.247], [5.439, 8.747, 11.238], [1.164, 7.209, 6.458], [4.845, 2.131, 5.943], [5.746, 4.946, 5.707], [6.426, 3.714, 9.6], [9.147, 9.956, 14.626], [1.703, 10.051, 6.252], [0.879, 1.231, 10.416], [1.134, 9.258, 16.233], [7.509, 6.577, 11.576], [7.098, 5.016, 11.821], [5.318, 7.782, 7.581], [0.31, 5.913, 7.032], [3.46, 8.271, 5.906], [2.377, 2.924, 11.881], [8.858, 8.914, 8.731], [5.643, 9.071, 8.514], [3.822, 8.725, 10.865], [2.117, 8.838, 8.331], [7.311, 4.863, 5.242], [4.976, 3.59, 5.191], [1.847, 2.175, 7.535], [2.095, 8.552, 6.733], [9.252, 7.444, 9.296], [10.34, 9.313, 12.393], [7.737, 0.558, 9.962], [9.296, 1.217, 6.073], [8.775, 7.168, 12.424], [3.122, 3.835, 9.387], [4.357, 10.012, 8.832], [9.771, 6.56, 8.057], [7.979, 6.704, 10.016], [6.4, 3.652, 8.024], [5.002, 7.804, 5.981], [8.697, 2.614, 5.497], [10.412, 7.571, 10.423], [8.28, 0.032, 5.523], [10.335, 0.181, 9.795], [8.329, 0.513, 12.582], [2.521, 5.484, 11.362], [8.969, 0.012, 9.006], [7.197, 0.786, 11.472], [1.024, 7.112, 12.769], [6.719, 10.214, 5.928], [3.318, 1.574, 5.669], [5.481, 2.404, 7.453], [0.324, 1.29, 11.954], [9.884, 0.191, 13.091], [8.514, 4.124, 6.054], [2.269, 0.339, 10.218], [6.064, 8.851, 5.303], [6.249, 3.772, 11.182], [6.544, 9.48, 18.532], [1.253, 4.799, 7.764], [2.23, 6.031, 12.871], [5.634, 2.655, 21.739], [3.108, 9.593, 19.437], [7.099, 2.653, 23.131], [9.309, 2.51, 18.207], [9.685, 3.568, 12.688], [0.381, 6.156, 21.742], [0.381, 9.66, 21.738], [0.384, 2.659, 21.748], [8.357, 9.669, 21.541], [3.145, 7.909, 23.498], [0.368, 0.936, 14.22], [6.786, 6.254, 17.779], [3.658, 6.544, 13.454], [5.951, 4.401, 23.561], [3.108, 9.67, 21.542], [8.274, 9.833, 19.409], [5.854, 0.558, 15.976], [3.143, 4.407, 23.508], [4.521, 7.904, 22.032], [7.103, 6.152, 23.13], [1.86, 7.989, 19.448], [0.706, 7.908, 23.551], [8.359, 2.656, 21.549], [4.515, 0.906, 22.031], [0.721, 5.505, 15.857], [4.926, 4.99, 15.655], [6.602, 2.269, 11.708], [9.765, 0.909, 22.033], [1.072, 6.187, 18.062], [5.528, 0.826, 17.963], [0.468, 8.271, 17.953], [5.956, 7.904, 23.557], [2.837, 6.24, 19.378], [0.981, 2.865, 13.375], [7.104, 9.657, 23.128], [5.642, 4.652, 18.153], [4.172, 0.975, 19.812], [4.219, 6.29, 17.913], [1.853, 6.156, 23.128], [5.63, 9.655, 21.742], [1.852, 2.657, 23.136], [8.391, 4.408, 23.505], [5.767, 2.841, 17.318], [0.699, 0.906, 23.56], [1.597, 4.882, 13.832], [9.629, 0.768, 19.983], [7.162, 1.271, 19.267], [1.683, 3.987, 16.937], [8.39, 0.905, 23.506], [9.47, 8.246, 19.354], [1.295, 10.242, 18.765], [5.505, 7.948, 17.598], [5.948, 0.906, 23.557], [9.489, 10.265, 17.531], [3.141, 0.909, 23.504], [0.703, 4.41, 23.562], [9.768, 7.908, 22.029], [3.004, 2.782, 19.504], [8.303, 6.433, 16.405], [9.767, 4.405, 22.037], [4.199, 9.644, 17.765], [8.358, 6.158, 21.545], [8.395, 7.91, 23.498], [3.111, 6.153, 21.545], [1.852, 9.66, 23.126], [3.108, 2.661, 21.55], [4.515, 4.402, 22.036], [1.138, 2.352, 19.054], [5.632, 6.152, 21.746], [0.213, 4.244, 18.582], [4.357, 7.94, 19.874], [-0.126, 3.616, 15.098], [7.414, 2.926, 14.437], [4.316, 4.359, 19.709], [3.403, 1.978, 17.555], [6.194, 7.528, 12.05], [9.475, 4.998, 17.155], [0.045, 1.066, 18.443], [6.796, 9.506, 14.661], [10.088, 7.27, 16.262], [2.374, 6.564, 15.794], [-0.042, 10.416, 15.788], [8.159, 2.812, 19.598], [7.336, 8.243, 16.351], [3.994, 6.427, 15.214], [8.45, 5.562, 14.638], [1.862, 4.51, 19.807], [8.831, 3.875, 14.19], [5.278, 2.77, 15.066], [0.661, 1.399, 16.678], [2.128, 2.372, 16.406], [4.942, 7.86, 15.601], [9.43, 4.221, 20.032], [6.937, 4.025, 19.437], [2.666, 2.396, 14.767]]}, "notes_on_the_results": {"known_limit": "Where our DFT code holds a lanthanide's 4f shell in the core, it uses pslibrary's PAW files with an added f projector. That projector was set by agreement with VASP, so a repeat in VASP isn't wholly independent. "}, "run_times": ["melt and quench of 2 cells with the learned potential PET-MAD, 64 runs (167 atoms): 2,354 to 7,652 s each on 4 vCPUs (AMD EPYC, Intel Xeon).", "r²SCAN relaxation in our DFT code, 128 runs (167 atoms): 115 to 1,089 s each on 16 vCPUs (AMD EPYC, Intel Xeon).", "HSE06 single point in our DFT code, 4 runs (167 atoms): 449 to 905 s each on 16 vCPUs (AMD EPYC, Intel Xeon)."]}